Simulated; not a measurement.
{"formula": "Ba3Bi2ScO9", "space_group": "P-3m1", "property": "Bader charges", "method": {"name": "r²SCAN, with Bader's analysis of the density", "program": "our DFT code", "known_error": "In our tests on over 100 crystals, our DFT code's and VASP's mean charges of an element differed by 0.01 e in the median, and by about 0.3 e at most, in perchlorates, where our DFT code's match a calculation with all the electrons."}, "notes": ["Sites are numbered by element in the order of the structure's list, and are given only where an element's atoms differ by 0.05 e or more.", "A Bader charge is not an oxidation state: in a salt it's usually smaller, and in an alloy it also counts how the atoms share the space.", "Our own script averages the atoms' charges, and gives any maximum of the density on a bond between two like atoms of a non-metal or metalloid to those atoms.", "Electrons between the atoms, as in an electride, count as an atom's unless the density has a maximum there.", "The values leave out spin–orbit coupling."], "caution": "The crystal's structure or ground state is in some doubt; see the notes after the results.", "structure": {"cell": {"a": 6.011, "c": 7.378}, "sites": [["Ba", "1a", 0, 0, 0], ["Ba", "2d", "1/3", "2/3", 0.3366], ["Bi", "2d", "1/3", "2/3", 0.824], ["Sc", "1b", 0, 0, 0.5], ["O", "3e", 0.5, 0, 0], ["O", "6i", 0.165, 0.835, 0.6639]], "relaxed_in": "r²SCAN", "starting_structure": "a calculated one from the Alexandria database"}, "values": {"mean_charges_e": {"Ba": 1.6, "Bi": 2.4, "Sc": 2.1, "O": -1.3}, "charges_of_unlike_sites_e": {"O1": -1.26, "O2": -1.32}, "mean_basin_volumes_Å3": {"Ba": 23.2, "Bi": 12.9, "Sc": 8.3, "O": 14.1}}, "ground_state": {"method": "r²SCAN", "program": "our DFT code", "energy_above_hull_meV_per_atom": 25, "magnetic_order": "none"}, "notes_on_the_results": {"notes": ["The remaining notes are on the crystal's structure and ground state.", "By the formula's charges, its Bi has a partly filled s shell, so in the real crystal those ions may split into two valences and open a gap. In our tests BaBiO₃, SrBiO₃ and BiO₂ were metals with one Bi site, but had gaps in lower forms with two."]}, "run_times": {"this_property": ["Our DFT code, r²SCAN single point with Bader charges (15 atoms, 448 k-points): 10 s on 16 vCPUs (AMD EPYC)."]}}